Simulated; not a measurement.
{"formula": "SrCuInS3", "space_group": "P2_1/m", "property": "band gap under pressure", "method": {"name": "r²SCAN, from cells of slightly less and more volume with the shape and atoms relaxed, at 0 K", "program": "dft", "known_error": "In our tests of r²SCAN on nine mostly stiff crystals without moments, the gap's dE/d ln V was on average 1.0 eV from the measured one and its dE/dP 7 meV per GPa, though a soft crystal's error per GPa can be many times that."}, "notes": ["The remaining notes are on the crystal's structure and ground state.", "r²SCAN puts Cu's and Ag's filled d levels too high, so such a compound's gap is typically 0.6 to 1.1 eV too narrow, and can close."], "values": {"gap_slope_with_pressure_meV_per_GPa": 89.0, "gap_slope_with_log_volume_eV": -5.13, "least_direct_gap_slope_with_log_volume_eV": -5.12, "hydrostatic_bulk_modulus_GPa": 57.7}, "structure": {"cell": {"a": 8.117, "b": 3.914, "c": 8.478, "beta": 104.28}, "sites": [["Sr", "2e", 0.1881, 0.25, 0.2435], ["Cu", "2e", 0.0696, 0.25, 0.5795], ["In", "2e", 0.667, 0.25, 0.1561], ["S", "2e", 0.1117, 0.25, 0.8631], ["S", "2e", 0.56, 0.25, 0.8422], ["S", "2e", 0.7754, 0.25, 0.4702]], "relaxed_in": "r²SCAN", "starting_structure": "a calculated one from the Open Quantum Materials Database"}, "ground_state": {"method": "r²SCAN", "program": "dft", "energy_above_hull_meV_per_atom": 48, "band_gap_eV": 0.98, "magnetic_order": "none"}, "notes_on_the_results": {"notes": ["With 2% less and more volume (steps of 0.02 in ln V), and the shape and atoms relaxed, the pressure changes by +1.20 and −1.10 GPa, which is a bulk modulus of 57.7 GPa. Each 1% of volume changes a by 0.48%, b by 0.28% and c by 0.25%, and the angles too.", "The r²SCAN gap changes by +104 meV when squeezed and by −101 meV when stretched, so dE/d ln V is −5.13 eV and dE/dP is 89.0 meV per GPa.", "The gap stays direct, so the least direct gap has nearly the same slope."]}, "run_times": {"this_property": ["r²SCAN relaxation in a fixed cell, 7 runs (12 atoms, 150 k-points): from 15 s (3 steps) to 22 s (5 steps) on 16 vCPUs (AMD EPYC), summing to 2.1 min.", "r²SCAN single point with band energies (12 atoms, 36 k-points, bands at 62 k-points): 19 s on 4 vCPUs (AMD EPYC).", "r²SCAN single point with band energies, 2 runs (12 atoms, 80 k-points, bands at 62 k-points): 10 s each on 16 vCPUs (AMD EPYC).", "Together these used 40 vCPU-minutes."]}}